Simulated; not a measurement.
{"formula": "CaF2", "space_group": "Fm-3m", "property": "sound speeds, the Debye temperature, and rough estimates of the thermal conductivity", "method": {"name": "Christoffel's equation for sound, starting from the crystal as relaxed in vdW-DF2", "program": "VASP 6.6.1", "run_in": "vdW-DF2", "by_quantity": ["Debye temperature, longitudinal speed of sound, transverse speed of sound: vdW-DF2, from the elastic constants"], "in_general": "The elastic constants, from strained cells in the ground state's own method, give the speeds and the Debye temperature. Cahill's model gives the conductivity of a glass, and Slack's formula a rough one for the crystal, with no scattering calculated and the anharmonicity guessed from Poisson's ratio. In our test on 51 measured crystals, with r²SCAN's elastic constants, Slack's was typically off by a factor of 2.6, either way. The ground state's own program gives the stresses. Our own scripts fit the elastic constants to them, and apply the published formulas."}, "structure": {"cell": {"a": 5.543}, "sites": [["Ca", "4a", 0, 0, 0], ["F", "8c", 0.25, 0.25, 0.25]], "relaxed_in": "vdW-DF2", "starting_structure": "a measured one from the Crystallography Open Database"}, "values": {"longitudinal_sound_speed_of_a_polycrystal_in_km/s": 6.6, "shear_sound_speed_of_a_polycrystal_in_km/s": 3.58, "Debye_mean_of_the_sound_speeds_in_km/s": 3.96, "highest_sound_speed_in_any_direction_in_km/s": 7.16, "lowest_sound_speed_in_any_direction_in_km/s": 3.15, "acoustic_impedance_of_a_polycrystal_in_MRayl": 20.1, "Debye_temperature_from_the_elastic_constants_in_K": 487, "least_lattice_thermal_conductivity_at_300_K_by_Cahill's_model_in_W/(m_K)": 1.1, "lattice_thermal_conductivity_at_300_K_by_Slack's_formula_in_W/(m_K)": 12.2}, "notes_on_the_results": {"notes": ["Sound, from the elastic constants by VASP's vdW-DF2: in a polycrystal 6.60 km/s lengthwise and 3.58 in shear, from a bulk modulus of 80.7 GPa, a shear modulus of 39.0 GPa and a density of 3.05 g/cm³. Its acoustic impedance is 20.1 MRayl.", "The three waves' speeds in km/s are 7.16, 3.15 and 3.15 along a. Over all directions they range from 3.15 to 7.16.", "Debye temperature: 487 K, from a mean speed of 3.96 km/s, which is over the single crystal's directions and weights the slowest waves most.", "Cahill's model gives 1.10 W/(m K) at 300 K for the conductivity that its lattice would have as a glass, which is roughly the least that it could have.", "Slack's formula gives 12 W/(m K) at 300 K, for 3 atoms in the primitive cell and a Grüneisen parameter of 1.72, which is only guessed from Poisson's ratio, 0.29. No scattering of phonons was calculated."]}, "run_times": {"this_calculation": ["The learned potential PET-OMat, finite-difference Hessian to precondition DFT's relaxation, 2 runs (3 atoms): 9 s each on 4 vCPUs (AMD EPYC).", "VASP, vdW-DF2 relaxation in a fixed cell for the elastic constants, 2 runs (3 atoms, 432 k-points, 3 steps): 53 to 54 s each on 16 vCPUs (AMD EPYC).", "Together these used 30 vCPU-minutes."]}}